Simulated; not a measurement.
{"formula": "LiCl3", "space_group": "P2_1/m", "property": "Bader charges", "method": {"name": "r²SCAN+rVV10, with Bader's analysis of the density", "program": "our DFT code", "known_error": "In our tests on over 100 crystals, our DFT code's and VASP's mean charges of an element differed by 0.01 e in the median, and by about 0.3 e at most, in perchlorates, where our DFT code's match a calculation with all the electrons."}, "notes": ["Sites are numbered by element in the order of the structure's list, and are given only where an element's atoms differ by 0.05 e or more.", "A Bader charge is not an oxidation state: in a salt it's usually smaller, and in an alloy it also counts how the atoms share the space.", "Our own script averages the atoms' charges, and gives any maximum of the density on a bond between two like atoms of a non-metal or metalloid to those atoms.", "The remaining notes are on the crystal's structure and ground state.", "The gap of a halide in r²SCAN+rVV10 is typically 25 to 35% too narrow, by our tests."], "caution": "The crystal's structure or ground state is in some doubt; see the notes after the results.", "structure": {"cell": {"a": 4.804, "b": 3.797, "c": 10.077, "beta": 105.31}, "sites": [["Li", "2e", 0.2166, 0.25, 0.446], ["Cl", "2e", 0.2453, 0.25, 0.9138], ["Cl", "2e", 0.6962, 0.25, 0.4029], ["Cl", "2e", 0.8488, 0.25, 0.7847]], "relaxed_in": "r²SCAN+rVV10", "starting_structure": "a calculated one from the Alexandria database"}, "values": {"mean_charges_e": {"Li": 0.91, "Cl": -0.3}, "charges_of_unlike_sites_e": {"Cl1": 0.01, "Cl2": -0.87, "Cl3": -0.04}, "mean_basin_volumes_Å3": {"Li": 3.6, "Cl": 28.3}}, "ground_state": {"method": "r²SCAN+rVV10", "program": "our DFT code", "energy_above_hull_meV_per_atom": 57, "magnetic_order": "none"}, "notes_on_the_results": {"notes": ["The remaining notes are on the crystal's structure and ground state.", "The crystal's relaxation moved far from the starting structure."]}, "run_times": {"this_property": ["Our DFT code, r²SCAN+rVV10 single point with Bader charges (8 atoms, 216 k-points): 18 s on 4 vCPUs (Intel Xeon)."]}}